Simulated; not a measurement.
{"material": "amorphous SiO₂/largely crystalline HfO₂ with an oxide layer of 50% Be and 50% Sn", "family": "dipole layers between amorphous silica and largely crystalline hafnia", "design": {"dopant": "Sn", "codopant": "Be", "share": 50}, "added_cations_1e14_per_cm2": {"Be": 3.63, "Sn": 3.63}, "method": "Learned potentials made this structure. NEP89 quenched the two films, and PET-MAD relaxed them, and then, with every mass set to 25 u, melted the middle of the stack at 5000 K, held it at 3200 K for 4.5 ps, cooled it to 1400 K in 9 ps and then to 100 K, and relaxed it. r²SCAN at 500 eV (PAW, Γ point, dipole correction) then relaxed it for up to 12 steps, towards 0.12 eV/Å. Atoms tagged 0 stayed where the potentials put them, and those tagged 2 moved as one body. The undoped stacks' and crystalline oxides' values were calculated beforehand in the DFT code, with the same PAW files. A threshold shift is the vacuum step of a blank, which is the same stack with a layer of HfO₂, less this stack's.", "check_against_measurements": "This method missed its check: for six elements, differences between mean shifts were 0.32 V off, where 0.25 was allowed and predicting no change gives 0.44. That supports a large change's direction, and not its size. The other quantities are unchecked. No measured shift was compared for Be. No measured shift was compared for Sn.", "limits": "There is no silicon channel, gate metal or fixed charge, and the layer was put at the interface by hand. The potentials have no explicit long-range electrostatics. PET-MAD's energies favour large dipoles more than r²SCAN's do, so it probably exaggerates differences between layers. The slab's free faces can set its gap. The melt's height is fixed by an assumed volume for each oxide, which the added thickness mostly repeats.", "note": "This is one small glass. Its step scatters from glass to glass by 0.6 to 1.2 V, depending on the layer, so only the mean of many is a prediction. A state's shares are as the DFT code divides it among the atoms, and another division would give other shares.", "zero_of_the_shifts": "The blank only adds HfO₂ to HfO₂, which should shift nothing, yet its vacuum step lies 0.26 ± 0.05 V from that of the stack with no layer, for an unknown cause. So the zero of these shifts is unsure by about that much, and those from the blank were mostly more negative than the measured ones.", "threshold_shift_of_all_cells_V": {"mean": -0.002, "standard_error": 0.074, "cells": 120, "mean_from_the_stack_with_no_layer": 0.257}, "r2SCAN": {"vacuum_step_hafnia_less_silica_eV": -0.35, "slab_gap_eV": 1.998, "highest_filled_state_shares": {"O": 0.95, "Si": 0.0, "Hf": 0.05, "Be": 0.0, "Sn": 0.0}, "lowest_empty_state_shares": {"O": 0.53, "Si": 0.02, "Hf": 0.08, "Be": 0.01, "Sn": 0.37}, "threshold_shift_V": -1.243, "largest_force_left_eV_per_angstrom": 0.222, "dopants": {"Be": {"effective_coordination_number": 2.9, "oxygen_bond_angstrom": 1.546, "share_of_its_oxygens_on_Si": 0.42, "share_of_its_oxygens_on_Hf": 0.58}, "Sn": {"effective_coordination_number": 4.53, "oxygen_bond_angstrom": 2.009, "share_of_its_oxygens_on_Si": 0.28, "share_of_its_oxygens_on_Hf": 0.78}}, "Si_O_Si_bridges": 42, "oxygens_on_one_Si": 12, "O_O_bonds": 0}, "structure_from_the_learned_potentials": {"cell_angstrom": [10.5, 10.5, 28.0], "elements": "O O O Si O O Si O O Si Si Si O O Si Si O Si O Si O Si Si Si O O Si O Si O O O Si Si O O Si O O Si O O Si O O O O O O O O O O Si O Si Si O O Si O O O O O O O O Si O O O O O O O Hf Hf Hf Hf Hf Hf O Hf O Hf O O O O Hf O Hf O O O Hf O O Hf O O O O O O Hf Hf O O O O Hf Hf O O O O O O O O O O Hf O O O O O Hf Hf Hf Hf O Hf O Hf O O O O O Hf Be O Sn O O O Sn Be Sn Be O O O Sn O Be O O O O", "tags": "10010000100000111011110111110010001010000100001011110011000110000111010121122221211111121222112222112211111121212121211121222121221122221212122111111111111111111111", "positions_angstrom": [[0.263, 0.561, 12.051], [1.394, 6.51, 7.274], [8.62, 4.161, 5.016], [0.933, 5.953, 10.421], [8.257, 10.079, 8.556], [5.277, 7.773, 5.488], [3.845, 8.242, 6.056], [9.301, 0.424, 6.455], [5.451, 7.942, 10.176], [4.896, 7.31, 8.767], [1.675, 0.043, 8.642], [8.517, 4.153, 8.144], [9.757, 8.275, 7.188], [2.667, 0.768, 7.605], [7.553, 0.73, 9.621], [4.553, 6.515, 13.741], [4.776, 10.373, 13.414], [6.628, 7.547, 6.342], [4.294, 5.831, 9.243], [1.758, 0.22, 11.707], [2.783, 1.248, 12.45], [6.779, 8.605, 14.216], [4.367, 3.67, 6.059], [6.336, 7.455, 11.482], [8.718, 1.276, 10.531], [10.201, 5.364, 11.26], [8.57, 5.219, 11.213], [1.946, 6.786, 11.351], [2.022, 5.938, 5.891], [6.277, 7.185, 7.909], [8.262, 0.666, 12.996], [3.202, 4.806, 5.925], [3.911, 0.792, 6.594], [8.727, 9.536, 7.106], [6.637, 2.082, 9.163], [3.847, 7.892, 7.66], [1.951, 7.732, 12.67], [3.892, 2.138, 5.636], [4.679, 3.568, 7.648], [0.535, 7.675, 7.994], [0.061, 2.708, 6.185], [6.723, 8.687, 12.559], [7.195, 4.681, 5.687], [7.486, 8.92, 6.274], [1.434, 8.998, 8.238], [0.747, 5.16, 5.174], [7.701, 6.637, 11.163], [3.81, 9.864, 5.814], [0.186, 6.975, 9.394], [5.594, 2.513, 12.479], [8.003, 7.643, 14.701], [6.442, 10.494, 10.576], [7.202, 4.192, 7.225], [10.064, 4.243, 5.836], [5.373, 6.506, 12.348], [3.527, 4.638, 10.065], [5.148, 2.332, 8.577], [7.341, 6.294, 5.626], [0.371, 0.977, 8.441], [3.466, 0.754, 13.879], [2.192, 0.234, 10.13], [2.702, 7.331, 5.302], [9.688, 4.899, 7.287], [8.979, 2.593, 8.261], [5.714, 4.137, 5.209], [1.925, 4.815, 9.74], [3.818, 4.445, 11.615], [8.283, 4.656, 9.67], [9.943, 1.676, 7.309], [3.17, 7.303, 13.622], [5.21, 1.019, 7.59], [2.165, 9.226, 12.173], [9.95, 0.811, 22.984], [7.215, 2.409, 14.93], [9.826, 1.814, 18.908], [1.2, 3.204, 20.968], [2.953, 4.621, 21.449], [1.2, 1.959, 22.555], [8.206, 7.203, 22.559], [10.002, 7.595, 15.072], [6.452, 4.622, 21.448], [8.116, 3.097, 18.771], [3.912, 2.088, 14.669], [7.934, 7.922, 18.963], [0.36, 7.322, 16.834], [8.55, 4.051, 14.646], [4.857, 6.311, 17.194], [8.212, 8.453, 20.976], [9.921, 7.031, 19.118], [1.202, 5.732, 21.168], [9.953, 9.868, 21.462], [1.204, 8.453, 20.975], [1.037, 2.914, 18.777], [6.354, 6.992, 19.509], [9.956, 8.5, 22.938], [2.952, 8.502, 22.932], [8.202, 1.956, 22.554], [2.95, 3.254, 22.924], [3.001, 2.081, 18.956], [5.37, 3.416, 14.973], [9.951, 3.252, 22.929], [4.701, 0.483, 21.165], [9.844, 9.668, 19.168], [10.153, 9.754, 15.122], [6.754, 9.736, 19.334], [9.761, 5.543, 15.306], [4.414, 6.497, 19.066], [9.955, 5.556, 17.587], [4.704, 5.736, 21.16], [4.889, 3.446, 16.844], [6.449, 3.253, 22.919], [6.454, 4.286, 19.336], [2.95, 9.87, 21.458], [6.498, 10.454, 17.528], [2.957, 6.059, 22.977], [9.937, 4.336, 19.335], [8.204, 0.48, 21.169], [1.527, 9.549, 17.021], [8.121, 6.388, 17.506], [4.626, 0.304, 17.104], [2.951, 0.813, 22.98], [1.385, 1.72, 17.028], [1.199, 0.481, 21.17], [4.699, 3.21, 20.965], [6.451, 9.871, 21.457], [6.521, 1.838, 18.546], [6.453, 6.06, 22.976], [2.626, 7.216, 18.88], [8.207, 3.204, 20.967], [8.204, 5.733, 21.165], [8.73, 0.798, 15.038], [4.805, 3.112, 18.76], [4.7, 1.959, 22.549], [4.705, 7.206, 22.555], [9.952, 6.058, 22.981], [9.953, 4.619, 21.453], [6.918, 8.499, 17.149], [1.203, 7.204, 22.56], [5.517, 7.594, 14.695], [6.454, 8.502, 22.929], [2.582, 9.798, 19.365], [4.703, 8.458, 20.973], [6.449, 0.813, 22.978], [1.039, 8.328, 18.691], [9.469, 0.415, 18.347], [2.36, 0.012, 14.772], [2.806, 0.411, 17.75], [8.672, 3.862, 17.056], [8.287, 4.436, 12.61], [6.851, 5.007, 15.186], [1.465, 3.159, 15.465], [9.323, 0.866, 11.823], [6.562, 6.615, 16.341], [4.546, 3.104, 11.574], [6.947, 10.038, 14.929], [9.876, 2.451, 14.855], [1.086, 4.287, 17.33], [6.324, 0.668, 12.443], [0.585, 7.532, 13.481], [1.173, 10.004, 15.574], [4.387, 5.084, 14.385], [4.22, 2.946, 9.859], [8.477, 0.524, 17.086], [3.47, 4.662, 19.305]]}, "structure_after_r2SCAN": {"cell_angstrom": [10.5, 10.5, 28.0], "elements": "O O O Si O O Si O O Si Si Si O O Si Si O Si O Si O Si Si Si O O Si O Si O O O Si Si O O Si O O Si O O Si O O O O O O O O O O Si O Si Si O O Si O O O O O O O O Si O O O O O O O Hf Hf Hf Hf Hf Hf O Hf O Hf O O O O Hf O Hf O O O Hf O O Hf O O O O O O Hf Hf O O O O Hf Hf O O O O O O O O O O Hf O O O O O Hf Hf Hf Hf O Hf O Hf O O O O O Hf Be O Sn O O O Sn Be Sn Be O O O Sn O Be O O O O", "tags": "10010000100000111011110111110010001010000100001011110011000110000111010121122221211111121222112222112211111121212121211121222121221122221212122111111111111111111111", "positions_angstrom": [[0.295, 0.267, 11.925], [1.394, 6.51, 7.274], [8.62, 4.161, 5.016], [0.962, 5.931, 10.339], [8.257, 10.079, 8.556], [5.277, 7.773, 5.488], [3.845, 8.242, 6.056], [9.301, 0.424, 6.455], [5.469, 7.942, 10.167], [4.896, 7.31, 8.767], [1.675, 0.043, 8.642], [8.517, 4.153, 8.144], [9.757, 8.275, 7.188], [2.667, 0.768, 7.605], [7.55, 0.738, 9.626], [4.677, 6.351, 13.613], [4.79, 10.68, 13.671], [6.628, 7.547, 6.342], [4.314, 5.825, 9.248], [1.819, 0.085, 11.624], [2.766, 1.244, 12.289], [6.915, 8.36, 14.119], [4.367, 3.67, 6.059], [6.387, 7.394, 11.414], [8.743, 1.269, 10.514], [10.271, 5.344, 11.241], [8.636, 5.21, 11.17], [2.053, 6.812, 11.152], [2.022, 5.938, 5.891], [6.277, 7.185, 7.909], [8.346, 0.366, 12.867], [3.202, 4.806, 5.925], [3.911, 0.792, 6.594], [8.727, 9.536, 7.106], [6.639, 2.086, 9.164], [3.847, 7.892, 7.66], [2.118, 7.647, 12.534], [3.892, 2.138, 5.636], [4.679, 3.568, 7.648], [0.535, 7.675, 7.994], [0.061, 2.708, 6.185], [6.618, 8.633, 12.516], [7.195, 4.681, 5.687], [7.486, 8.92, 6.274], [1.434, 8.998, 8.238], [0.747, 5.16, 5.174], [7.811, 6.659, 11.146], [3.81, 9.864, 5.814], [0.153, 6.958, 9.374], [5.466, 2.499, 12.549], [8.184, 7.403, 14.355], [6.418, 10.565, 10.637], [7.202, 4.192, 7.225], [10.064, 4.243, 5.836], [5.507, 6.322, 12.23], [3.514, 4.635, 10.032], [5.148, 2.332, 8.577], [7.341, 6.294, 5.626], [0.371, 0.977, 8.441], [3.35, 0.894, 13.763], [2.29, 0.14, 10.088], [2.702, 7.331, 5.302], [9.688, 4.899, 7.287], [8.979, 2.593, 8.261], [5.714, 4.137, 5.209], [1.922, 4.778, 9.647], [3.731, 4.426, 11.598], [8.295, 4.665, 9.656], [9.943, 1.676, 7.309], [3.32, 7.17, 13.48], [5.21, 1.019, 7.59], [2.4, 9.192, 12.212], [10.112, 0.36, 22.701], [7.341, 2.115, 14.57], [9.941, 1.389, 18.777], [1.363, 2.753, 20.685], [3.115, 4.17, 21.166], [1.363, 1.508, 22.273], [8.368, 6.752, 22.276], [10.128, 7.272, 14.86], [6.615, 4.171, 21.166], [8.227, 2.672, 18.492], [3.327, 2.382, 14.538], [8.168, 7.523, 18.696], [0.54, 6.921, 16.57], [8.668, 3.786, 14.468], [4.928, 5.864, 16.96], [8.374, 8.002, 20.694], [10.124, 6.567, 18.841], [1.364, 5.281, 20.886], [10.116, 9.416, 21.179], [1.366, 8.002, 20.693], [1.131, 2.444, 18.61], [6.539, 6.59, 19.089], [10.119, 8.049, 22.655], [3.114, 8.05, 22.649], [8.364, 1.505, 22.271], [3.112, 2.803, 22.641], [3.138, 1.664, 18.588], [5.469, 3.268, 14.698], [10.113, 2.801, 22.646], [4.863, 0.032, 20.882], [9.991, 9.221, 18.814], [10.243, 9.467, 15.024], [6.933, 9.32, 19.043], [9.942, 5.216, 15.007], [4.569, 6.1, 18.866], [10.151, 5.151, 17.28], [4.866, 5.285, 20.878], [5.047, 2.934, 16.53], [6.612, 2.802, 22.637], [6.617, 3.876, 19.022], [3.112, 9.418, 21.175], [6.649, 10.08, 17.28], [3.119, 5.608, 22.694], [10.176, 3.911, 18.991], [8.366, 0.028, 20.887], [1.865, 9.032, 16.661], [8.363, 6.006, 17.164], [4.773, -0.166, 16.772], [3.114, 0.362, 22.697], [1.302, 1.061, 16.95], [1.362, 0.03, 20.888], [4.861, 2.758, 20.682], [6.614, 9.419, 21.174], [6.633, 1.436, 18.285], [6.616, 5.608, 22.693], [2.781, 6.767, 18.603], [8.37, 2.753, 20.685], [8.367, 5.281, 20.882], [8.861, 0.471, 14.869], [4.937, 2.726, 18.488], [4.862, 1.508, 22.267], [4.867, 6.754, 22.272], [10.115, 5.606, 22.698], [10.116, 4.168, 21.17], [7.176, 8.135, 16.851], [1.366, 6.753, 22.277], [5.664, 7.35, 14.608], [6.617, 8.05, 22.646], [2.737, 9.332, 19.102], [4.865, 8.007, 20.69], [6.612, 0.362, 22.695], [1.218, 7.875, 18.414], [9.608, 0.028, 18.129], [2.132, 0.25, 14.641], [3.011, -0.081, 17.542], [8.83, 3.442, 16.741], [8.34, 4.322, 12.498], [6.954, 4.699, 15.012], [1.479, 2.323, 15.414], [9.372, 0.651, 11.698], [6.645, 6.273, 16.247], [4.477, 3.1, 11.534], [7.075, 9.793, 14.851], [10.163, 2.145, 14.579], [1.242, 3.679, 16.855], [6.387, 0.676, 12.527], [0.745, 7.417, 13.311], [1.224, 9.735, 15.466], [4.488, 4.929, 14.263], [4.229, 2.944, 9.862], [8.614, 0.286, 16.888], [3.619, 4.238, 19.017]]}, "run_times": ["melt and quench of 2 cells with the learned potential PET-MAD, 64 runs (164 atoms): 2,167 to 7,486 s each on 4 vCPUs (AMD EPYC, Intel Xeon).", "r²SCAN relaxation, 128 runs (164 atoms): 135 to 988 s each on 16 vCPUs (AMD EPYC, Intel Xeon).", "HSE06 single point, 4 runs (164 atoms): 730 to 1,393 s each on 16 vCPUs (AMD EPYC, Intel Xeon)."]}